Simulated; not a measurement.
{"material": "amorphous SiO₂/largely crystalline HfO₂ with an oxide layer of 75% Zr and 25% Nd", "family": "dipole layers between amorphous silica and largely crystalline hafnia", "design": {"dopant": "Zr", "codopant": "Nd", "share": 25}, "added_cations_1e14_per_cm2": {"Nd": 1.81, "Zr": 5.44}, "method": "Learned potentials made this structure. NEP89 quenched the two films, and PET-MAD relaxed them, and then, with every mass set to 25 u, melted the middle of the stack at 5000 K, held it at 3200 K for 4.5 ps, cooled it to 1400 K in 9 ps and then to 100 K, and relaxed it. r²SCAN in our DFT code at 500 eV (PAW, Γ point, dipole correction) then relaxed it for up to 12 steps, towards 0.12 eV/Å. Atoms tagged 0 stayed where the potentials put them, and those tagged 2 moved as one body. The undoped stacks' and crystalline oxides' values were calculated beforehand in our DFT code, with the same PAW files. A threshold shift is the vacuum step of a blank, which is the same stack with a layer of HfO₂, less this stack's. The learned potential is poor for open 4f shells, so it melted La in place of Nd, and only the DFT relaxation tells the two apart. There Nd is trivalent, with its 4f electrons held in the core, so their levels are left out of the gap.", "check_against_measurements": "This method missed its check: for six elements, differences between mean shifts were 0.32 V off, where 0.25 was allowed and predicting no change gives 0.44. That supports a large change's direction, and not its size. The other quantities are unchecked. No measured shift was compared for Nd. No measured shift was compared for Zr.", "limits": "There is no silicon channel, gate metal or fixed charge, and the layer was put at the interface by hand. The potentials have no explicit long-range electrostatics. PET-MAD's energies favour large dipoles more than r²SCAN's do, so it probably exaggerates differences between layers. The slab's free faces can set its gap. The melt's height is fixed by an assumed volume for each oxide, which the added thickness mostly repeats.", "note": "This is one small glass. Its step scatters from glass to glass by 0.6 to 1.2 V, depending on the layer, so only the mean of many is a prediction. A state's shares are as our DFT code divides it among the atoms, and another division would give other shares.", "caution": "Some of these results are doubtful; see the notes after them.", "zero_of_the_shifts": "The blank only adds HfO₂ to HfO₂, which should shift nothing, yet its vacuum step lies 0.26 ± 0.05 V from that of the stack with no layer, for an unknown cause. So the zero of these shifts is unsure by about that much, and those from the blank were mostly more negative than the measured ones. This layer's mean shift is negative from the blank and positive from the stack with no layer, so the calculation doesn't show which way it moves a threshold.", "threshold_shift_of_all_cells_V": {"mean": -0.208, "standard_error": 0.073, "cells": 128, "mean_from_the_stack_with_no_layer": 0.056}, "r2SCAN": {"vacuum_step_hafnia_less_silica_eV": -0.869, "slab_gap_eV": 4.193, "highest_filled_state_shares": {"O": 0.95, "Si": 0.0, "Hf": 0.04, "Zr": 0.0, "Nd": 0.0}, "lowest_empty_state_shares": {"O": 0.39, "Si": 0.01, "Hf": 0.09, "Zr": 0.38, "Nd": 0.13}, "threshold_shift_V": -1.037, "largest_force_left_eV_per_angstrom": 0.109, "dopants": {"Nd": {"effective_coordination_number": 5.31, "oxygen_bond_angstrom": 2.384, "share_of_its_oxygens_on_Si": 0.25, "share_of_its_oxygens_on_Hf": 0.75}, "Zr": {"effective_coordination_number": 4.93, "oxygen_bond_angstrom": 2.061, "share_of_its_oxygens_on_Si": 0.35, "share_of_its_oxygens_on_Hf": 0.62}}, "Si_O_Si_bridges": 43, "oxygens_on_one_Si": 10, "O_O_bonds": 0}, "structure_from_the_learned_potentials": {"cell_angstrom": [10.5, 10.5, 29.0], "elements": "O O O O O Si O Si O O O O Si O Si O Si O Si O O O O Si O Si Si Si O Si O O O Si O Si Si O Si Si O O Si O O Si O Si O O O O O O O Si Si O O O O Si O O O O O O Si O O Si O Hf O O O O Hf Hf O O Hf O O Hf O O Hf O Hf O O O O O Hf O Hf O O O O O O O Hf O O O Hf Hf Hf O O Hf O Hf Hf O O O Hf Hf Hf O O O O O O Hf Hf Hf O O Hf O O O O O O Hf Zr O Zr O O Zr O O Zr O O Zr O Nd O Zr O O O O Nd O O", "tags": "00010111010101100110000000010110111000000010110111001100010111111011110112222121121122112121222212112222122121122112121222111122211211121111121211111111111111111111111", "positions_angstrom": [[1.98, 3.914, 7.776], [7.871, 2.614, 7.894], [5.545, 5.747, 6.398], [5.333, 8.742, 10.335], [4.013, 0.08, 5.818], [10.376, 2.245, 10.162], [1.502, 5.581, 12.401], [0.36, 4.979, 11.406], [9.98, 6.447, 5.016], [7.47, 6.607, 13.394], [4.756, 4.007, 8.166], [4.71, 2.061, 12.679], [0.583, 4.335, 8.506], [7.001, 0.358, 9.144], [3.941, 8.79, 11.235], [0.914, 9.46, 8.756], [7.845, 2.907, 6.279], [0.144, 3.329, 11.387], [1.972, 0.018, 9.361], [8.814, 4.104, 5.758], [8.344, 1.584, 5.444], [6.611, 7.559, 8.075], [1.002, 4.284, 5.362], [5.262, 9.753, 6.434], [1.362, 9.98, 6.242], [8.335, 0.04, 5.966], [10.143, 5.045, 5.857], [8.643, 2.134, 15.419], [5.351, 8.254, 5.811], [6.758, 6.534, 9.372], [7.63, 1.262, 14.472], [2.798, 0.661, 8.07], [9.502, 5.729, 11.91], [5.182, 0.664, 12.016], [2.562, 2.742, 13.99], [9.176, 7.733, 5.655], [5.084, 4.227, 6.596], [10.095, 8.07, 6.952], [2.203, 3.553, 6.188], [0.196, 9.522, 7.307], [6.27, 3.27, 6.028], [4.989, 9.603, 8.021], [4.035, 3.294, 13.55], [9.394, 0.018, 7.221], [8.867, 1.65, 10.309], [5.947, 4.303, 9.26], [2.123, 1.965, 5.883], [3.043, 6.121, 12.712], [6.729, 0.238, 12.265], [7.281, 5.115, 8.67], [6.756, 10.362, 6.305], [8.835, 9.25, 5.037], [3.482, 7.285, 11.623], [4.865, 0.741, 10.393], [10.26, 2.956, 8.678], [2.582, 0.539, 6.47], [6.294, 7.138, 6.528], [2.794, 9.564, 10.37], [7.734, 7.048, 5.847], [8.974, 8.422, 12.34], [6.49, 2.944, 9.985], [8.382, 6.939, 12.059], [7.662, 7.056, 10.597], [3.89, 4.72, 12.713], [1.101, 1.166, 10.168], [10.331, 5.324, 7.459], [5.472, 5.681, 10.05], [0.781, 5.214, 9.857], [7.564, 1.879, 9.31], [5.842, 5.958, 16.222], [3.7, 4.014, 5.78], [5.582, 10.112, 9.43], [6.988, 2.359, 18.435], [1.762, 7.367, 22.456], [5.259, 0.684, 23.984], [0.011, 0.998, 22.157], [5.258, 3.491, 23.922], [8.805, 4.922, 20.113], [8.762, 2.117, 22.451], [6.702, 0.007, 16.052], [10.466, 2.34, 18.42], [1.759, 0.684, 23.979], [3.586, 3.721, 19.783], [8.697, 0.962, 16.594], [5.263, 8.744, 23.93], [5.262, 7.368, 22.46], [1.737, 5.443, 16.43], [1.853, 8.127, 16.555], [3.512, 10.033, 23.555], [1.717, 7.637, 20.218], [0.013, 10.035, 23.553], [5.488, 8.866, 15.629], [3.511, 0.999, 22.164], [8.762, 5.932, 23.981], [5.257, 5.931, 23.983], [7.015, 8.776, 21.978], [1.728, 1.048, 18.568], [0.011, 6.251, 22.161], [8.747, 1.143, 18.71], [5.282, 7.604, 20.273], [1.76, 5.931, 23.977], [3.511, 6.251, 22.161], [1.758, 3.491, 23.916], [7.011, 6.252, 22.168], [3.405, 2.209, 18.426], [3.505, 3.521, 21.966], [0.009, 4.78, 23.546], [5.262, 10.099, 20.053], [0.011, 8.771, 21.975], [1.927, 4.904, 19.482], [0.084, 3.806, 19.791], [3.507, 4.781, 23.547], [5.26, 2.117, 22.454], [8.653, 10.142, 20.066], [8.748, 6.68, 16.266], [7.013, 10.034, 23.559], [5.24, 2.373, 20.296], [1.76, 2.116, 22.448], [6.961, 8.954, 19.844], [1.764, 8.742, 23.925], [8.76, 3.493, 23.92], [0.006, 3.522, 21.963], [1.658, 6.462, 18.079], [5.376, 6.238, 18.568], [0.019, 8.956, 19.896], [6.936, 10.245, 18.05], [7.009, 3.525, 21.968], [7.011, 1.002, 22.17], [8.763, 8.743, 23.933], [4.516, 4.405, 17.91], [10.405, 10.28, 18.305], [7.009, 4.782, 23.552], [7.047, 3.765, 19.91], [3.48, 8.859, 19.787], [8.749, 7.61, 20.283], [8.766, 0.685, 23.981], [8.711, 6.338, 18.604], [1.737, 2.441, 20.301], [5.296, 4.959, 20.175], [6.996, 7.576, 18.309], [8.754, 2.407, 20.332], [3.52, 8.775, 21.974], [10.396, 7.66, 18.265], [8.762, 7.37, 22.461], [3.363, 8.499, 15.333], [4.983, 3.616, 14.812], [5.12, 1.065, 18.63], [1.752, 10.138, 20.047], [7.948, 3.517, 15.908], [8.438, 10.137, 13.21], [10.122, 2.579, 14.902], [3.595, 7.245, 18.346], [1.381, 1.243, 14.601], [10.248, 0.107, 13.942], [1.374, 0.92, 16.495], [7.076, 7.184, 15.297], [10.267, 5.089, 18.076], [10.321, 4.856, 15.71], [7.116, 5.0, 18.236], [5.91, 3.811, 16.521], [3.149, 6.945, 14.11], [3.5, 10.19, 18.204], [4.301, 9.812, 12.479], [5.501, 1.493, 16.527], [10.383, 9.247, 16.237], [2.435, 9.972, 14.527], [8.028, 9.152, 14.975]]}, "structure_after_r2SCAN": {"cell_angstrom": [10.5, 10.5, 29.0], "elements": "O O O O O Si O Si O O O O Si O Si O Si O Si O O O O Si O Si Si Si O Si O O O Si O Si Si O Si Si O O Si O O Si O Si O O O O O O O Si Si O O O O Si O O O O O O Si O O Si O Hf O O O O Hf Hf O O Hf O O Hf O O Hf O Hf O O O O O Hf O Hf O O O O O O O Hf O O O Hf Hf Hf O O Hf O Hf Hf O O O Hf Hf Hf O O O O O O Hf Hf Hf O O Hf O O O O O O Hf Zr O Zr O O Zr O O Zr O O Zr O Nd O Zr O O O O Nd O O", "tags": "00010111010101100110000000010110111000000010110111001100010111111011110112222121121122112121222212112222122121122112121222111122211211121111121211111111111111111111111", "positions_angstrom": [[1.98, 3.914, 7.776], [7.871, 2.614, 7.894], [5.545, 5.747, 6.398], [5.361, 8.749, 10.309], [4.013, 0.08, 5.818], [10.384, 2.252, 10.161], [1.488, 5.638, 12.388], [0.372, 4.993, 11.399], [9.98, 6.447, 5.016], [7.372, 6.719, 13.147], [4.756, 4.007, 8.166], [4.709, 2.11, 12.471], [0.583, 4.335, 8.506], [7.028, 0.351, 9.12], [3.953, 8.801, 11.177], [0.914, 9.46, 8.756], [7.845, 2.907, 6.279], [0.152, 3.341, 11.375], [1.972, 0.024, 9.353], [8.814, 4.104, 5.758], [8.344, 1.584, 5.444], [6.611, 7.559, 8.075], [1.002, 4.284, 5.362], [5.262, 9.753, 6.434], [1.362, 9.98, 6.242], [8.335, 0.04, 5.966], [10.143, 5.045, 5.857], [8.626, 2.251, 15.018], [5.351, 8.254, 5.811], [6.808, 6.5, 9.313], [7.63, 1.386, 14.056], [2.798, 0.661, 8.07], [9.504, 5.714, 11.931], [5.158, 0.695, 11.865], [2.576, 2.823, 13.736], [9.176, 7.733, 5.655], [5.084, 4.227, 6.596], [10.095, 8.07, 6.952], [2.203, 3.553, 6.188], [0.196, 9.522, 7.307], [6.27, 3.27, 6.028], [4.989, 9.603, 8.021], [4.039, 3.366, 13.3], [9.394, 0.018, 7.221], [8.878, 1.64, 10.312], [5.965, 4.292, 9.245], [2.123, 1.965, 5.883], [3.052, 6.175, 12.62], [6.702, 0.238, 12.006], [7.281, 5.08, 8.587], [6.756, 10.362, 6.305], [8.835, 9.25, 5.037], [3.459, 7.304, 11.497], [4.812, 0.76, 10.253], [10.26, 2.956, 8.678], [2.582, 0.539, 6.47], [6.294, 7.138, 6.528], [2.793, 9.574, 10.343], [7.734, 7.048, 5.847], [9.076, 8.43, 12.157], [6.51, 2.943, 9.986], [8.419, 6.971, 11.929], [7.808, 7.043, 10.428], [3.882, 4.782, 12.466], [1.103, 1.171, 10.169], [10.331, 5.324, 7.459], [5.548, 5.677, 10.047], [0.776, 5.224, 9.847], [7.571, 1.874, 9.307], [5.71, 6.072, 15.896], [3.7, 4.014, 5.78], [5.606, 10.11, 9.403], [6.845, 2.504, 17.956], [1.621, 7.46, 22.0], [5.119, 0.777, 23.528], [-0.129, 1.09, 21.701], [5.118, 3.584, 23.466], [8.683, 5.02, 19.677], [8.622, 2.21, 21.995], [6.646, 0.156, 15.638], [10.333, 2.434, 18.003], [1.619, 0.777, 23.523], [3.466, 3.809, 19.334], [8.633, 1.078, 16.192], [5.122, 8.837, 23.474], [5.122, 7.461, 22.004], [1.587, 5.578, 15.958], [1.666, 8.258, 16.214], [3.372, 10.125, 23.099], [1.588, 7.722, 19.757], [-0.127, 10.127, 23.097], [5.459, 8.994, 15.341], [3.37, 1.091, 21.708], [8.621, 6.024, 23.525], [5.116, 6.023, 23.528], [6.875, 8.869, 21.523], [1.576, 1.148, 18.159], [-0.129, 6.343, 21.706], [8.607, 1.234, 18.302], [5.144, 7.7, 19.804], [1.619, 6.023, 23.521], [3.37, 6.344, 21.705], [1.617, 3.584, 23.46], [6.87, 6.345, 21.712], [3.266, 2.269, 17.989], [3.364, 3.613, 21.51], [-0.132, 4.873, 23.09], [5.122, 10.191, 19.601], [-0.13, 8.864, 21.52], [1.811, 4.985, 19.022], [-0.033, 3.912, 19.344], [3.367, 4.874, 23.092], [5.12, 2.209, 21.999], [8.509, 10.242, 19.667], [8.646, 6.746, 15.876], [6.872, 10.127, 23.104], [5.114, 2.454, 19.836], [1.62, 2.209, 21.992], [6.832, 9.056, 19.395], [1.624, 8.835, 23.469], [8.619, 3.585, 23.464], [-0.134, 3.615, 21.507], [1.495, 6.552, 17.605], [5.24, 6.336, 18.113], [-0.119, 9.034, 19.457], [6.854, 10.379, 17.639], [6.869, 3.618, 21.513], [6.871, 1.094, 21.714], [8.622, 8.836, 23.477], [4.417, 4.453, 17.505], [10.244, 10.389, 17.923], [6.869, 4.874, 23.096], [6.914, 3.872, 19.478], [3.352, 8.931, 19.317], [8.604, 7.707, 19.836], [8.626, 0.778, 23.525], [8.59, 6.434, 18.165], [1.602, 2.534, 19.858], [5.165, 5.064, 19.744], [6.873, 7.686, 17.841], [8.595, 2.505, 19.885], [3.379, 8.867, 21.518], [10.23, 7.768, 17.826], [8.622, 7.463, 22.005], [3.303, 8.642, 15.178], [5.038, 3.724, 14.488], [4.976, 1.14, 18.179], [1.646, 10.215, 19.585], [7.937, 3.628, 15.524], [8.458, 10.195, 12.872], [10.106, 2.708, 14.526], [3.474, 7.34, 17.838], [1.36, 1.325, 14.252], [10.237, 0.188, 13.621], [1.216, 0.956, 16.124], [6.928, 7.324, 15.027], [10.15, 5.185, 17.639], [10.129, 4.97, 15.28], [6.998, 5.102, 17.814], [5.904, 3.865, 16.218], [3.237, 7.033, 13.983], [3.406, 10.225, 17.698], [4.32, 9.849, 12.394], [5.391, 1.586, 16.098], [10.253, 9.408, 15.867], [2.418, 10.07, 14.242], [8.002, 9.268, 14.651]]}, "notes_on_the_results": {"known_limit": "Where our DFT code holds a lanthanide's 4f shell in the core, it uses pslibrary's PAW files with an added f projector. That projector was set by agreement with VASP, so a repeat in VASP isn't wholly independent. "}, "run_times": ["melt and quench of 2 cells with the learned potential PET-MAD, 64 runs (167 atoms): 2,151 to 5,577 s each on 4 vCPUs (AMD EPYC, Intel Xeon).", "r²SCAN relaxation in our DFT code, 128 runs (167 atoms): 138 to 775 s each on 16 vCPUs (AMD EPYC, Intel Xeon).", "HSE06 single point in our DFT code, 4 runs (167 atoms): 468 to 963 s each on 16 vCPUs (AMD EPYC, Intel Xeon)."]}